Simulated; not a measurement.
{"formula": "MoS2", "space_group": "P6_3/mmc", "property": "a dopant's or impurity's charge states, levels and formation energy", "of": {"defect": "Ag on Mo's site"}, "series": ["Guests on Mo's site in MoS2 (P6_3/mmc)", "Ag on Mo's site in different crystals"], "results": {"r²SCAN+rVV10": {"method": {"name": "r²SCAN+rVV10 supercell at one k-point, searched from several starting structures in PBEsol, corrected for its size, and set against HSE06's band edges, with the energies of the states that are stable or nearly so from a larger supercell of 114 atoms at four k-points", "program": "VASP 6.6.1 for the supercells and the alignment of the band edges, and our DFT code for the host's permittivities, gap in HSE06 and competing phases, with our own scripts for the search, the relaxations and the size correction", "known_error": "As it's run here, against 33 measured levels of 4d and 5d metals on a site (21 in Si or Ge), this method was 0.18 eV off on average, or 14% of the gap (35% at worst), and mostly too high, where guessing mid-gap is 26% off. Any that it didn't find in the gap (5) count as at its edge. That passed our mark. The tests of the method as it's run here weren't blind: the calculation, and our rules for which values count, were refined after results on those cases had been seen, though nothing was fitted to them. Formation energies were checked only for 8 interstitial 3d metals in Si, and were 0.43 eV (16%) from measured ones on average, and mostly too low.", "formation_energies": "They are VASP's, all lowered by 0.02 eV, which is our DFT code's difference from it on single points at a charge of −1, each with its own elements. That is because VASP's PAW files here are lighter."}, "values": {"host_band_gap_in_HSE06_eV": 1.48, "stable_charges": [1, 0, -1, -2], "transition_levels": [{"charges": "+1/0", "above_valence_band_eV": 0.1, "below_conduction_band_eV": 1.38}, {"charges": "0/-1", "above_valence_band_eV": 0.61, "below_conduction_band_eV": 0.87}, {"charges": "-1/-2", "above_valence_band_eV": 1.04, "below_conduction_band_eV": 0.44}], "formation_energy_with_fermi_level_at_valence_band_top_eV": {"+1": 4.13, "0": 4.23, "-1": 4.83, "-2": 5.87, "-3": 7.42, "-4": 9.39}, "formation_energy_with_fermi_level_in_mid_gap_eV": 4.09, "growth_for_these_energies": {"favours_the_defect": "most", "chemical_potentials_from_elements_at_0_K_eV": {"Ag": -0.12, "Mo": -2.82}, "in_equilibrium_with": ["solid AgS₂ (structure by analogy)"]}, "capture_of_a_carrier": {"charge_before": 0, "captures": "electron", "zero_phonon_line_eV": 0.87, "relaxation_energy_eV": 0.03, "mean_phonon_energy_meV": null, "huang_rhys_factor": null, "classical_barrier_to_nonradiative_capture_eV": null, "emission_peak_if_radiative_eV": 0.84, "emission_width_at_300_K_eV": 0.1}, "further_charges_may_be_stable": true}, "bader_charges": {"method": "Bader's partition of r²SCAN+rVV10's density in our DFT code, on VASP's structures and spins, in units of e. They are usually much smaller than formal charges.", "by_the_cell's_charge": {"+1": {"guest": 0.47, "atom_that_it_replaces": 1.32, "nearest_neighbours": [{"element": "S", "count": 6, "mean_charge": -0.55, "in_the_perfect_crystal": -0.66}]}, "0": {"guest": 0.48, "atom_that_it_replaces": 1.32, "nearest_neighbours": [{"element": "S", "count": 6, "mean_charge": -0.59, "in_the_perfect_crystal": -0.66}]}, "−1": {"guest": 0.47, "atom_that_it_replaces": 1.32, "nearest_neighbours": [{"element": "Mo", "count": 2, "mean_charge": 1.35, "in_the_perfect_crystal": 1.32}, {"element": "S", "count": 6, "mean_charge": -0.63, "in_the_perfect_crystal": -0.66}]}, "−2": {"guest": 0.41, "atom_that_it_replaces": 1.32, "nearest_neighbours": [{"element": "Mo", "count": 2, "mean_charge": 1.35, "in_the_perfect_crystal": 1.32}, {"element": "S", "count": 6, "mean_charge": -0.68, "in_the_perfect_crystal": -0.66}]}}}, "second_code": {"method": "Our DFT code repeated the stable states in r²SCAN+rVV10 as single points on VASP's structures and spins, with its own PAW files and its own energies of the elements. It then searched each for a lower electronic state, with the spin free and the atoms held. The structures, the band edges, any change in a larger supercell and any hydrogen-like estimate are taken from the first calculation, so those aren't checked.", "levels_above_valence_band": {"(+1/0)": {"VASP_eV": 0.1, "dft_eV": 0.1, "difference_as_percent_of_the_gap": -0.1}, "(0/−1)": {"VASP_eV": 0.61, "dft_eV": 0.59, "difference_as_percent_of_the_gap": -1.0}, "(−1/−2)": {"VASP_eV": 1.04, "dft_eV": 1.02, "difference_as_percent_of_the_gap": -1.5}}, "formation_energy_from_the_elements_in_mid_gap": {"VASP_eV": 6.81, "dft_eV": 6.79, "difference_as_percent": -0.2}, "search_by_charge": {"+1": "It found no state more than 0.05 eV lower.", "0": "It found no state more than 0.05 eV lower.", "−1": "It found no state more than 0.05 eV lower.", "−2": "It found no state more than 0.05 eV lower."}}}, "HSE06": {"method": {"name": "HSE06 supercell at one k-point, with the atoms relaxed from where r²SCAN+rVV10 left them after a search in PBEsol, and corrected for its size, with r²SCAN+rVV10's changes of energy in a larger supercell of 114 atoms at four k-points", "program": "Our DFT code, after the semilocal runs in VASP 6.6.1, with our own scripts for the search, the relaxations and the size correction", "known_error": "As it's run here, against 33 measured levels of 4d and 5d metals on a site (21 in Si or Ge), this method was 0.12 eV off on average, or 10% of the gap (32% at worst), and mostly too high, where guessing mid-gap is 26% off. Any that it didn't find in the gap (6) count as at its edge. That passed our mark. The tests of the method as it's run here weren't blind: the calculation, and our rules for which values count, were refined after results on those cases had been seen, though nothing was fitted to them."}, "values": {"host_band_gap_eV": 1.35, "stable_charges": [0, -1, -2], "transition_levels": [{"charges": "0/-1", "above_valence_band_eV": 0.46, "below_conduction_band_eV": 0.89}, {"charges": "-1/-2", "above_valence_band_eV": 0.91, "below_conduction_band_eV": 0.44}], "capture_of_a_carrier": {"charge_before": 0, "captures": "electron", "zero_phonon_line_eV": 0.89, "relaxation_energy_eV": 0.02, "mean_phonon_energy_meV": null, "huang_rhys_factor": null, "classical_barrier_to_nonradiative_capture_eV": null, "emission_peak_if_radiative_eV": 0.86, "emission_width_at_300_K_eV": 0.08}}}, "DD-RSH-CAM": {"method": {"name": "DD-RSH-CAM supercell at one k-point, with the atoms relaxed from where r²SCAN+rVV10 left them after a search in PBEsol, and also from where the other hybrid did, and corrected for its size, with r²SCAN+rVV10's changes of energy in a larger supercell of 114 atoms at four k-points", "program": "Our DFT code, after the semilocal runs in VASP 6.6.1, with our own scripts for the search, the relaxations and the size correction", "known_error": "As it's run here, against 31 measured levels of 4d and 5d metals on a site (21 in Si or Ge), this method was 0.17 eV off on average, or 13% of the gap (32% at worst), and mostly too high, where guessing mid-gap is 25% off. Any that it didn't find in the gap (6) count as at its edge. That passed our mark. It gave no value for 2 more. The tests of the method as it's run here weren't blind: the calculation, and our rules for which values count, were refined after results on those cases had been seen, though nothing was fitted to them."}, "values": {"host_band_gap_eV": 1.38, "stable_charges": [0, -1, -2], "transition_levels": [{"charges": "0/-1", "above_valence_band_eV": 0.48, "below_conduction_band_eV": 0.89}, {"charges": "-1/-2", "above_valence_band_eV": 0.89, "below_conduction_band_eV": 0.49}]}}}, "agreement": "The functionals r²SCAN+rVV10, HSE06 and DD-RSH-CAM agree that this defect can turn negative (an acceptor level), but not on whether it can also turn positive (a donor level): in r²SCAN+rVV10 it is stable at a charge of +1, 0, −1 and −2; in HSE06 and DD-RSH-CAM at 0, −1 and −2. A level counts here however deep it is, and needn't dope the crystal. Further charges may be stable in r²SCAN+rVV10. Of the levels that can be compared, (0/−1) differs most: r²SCAN+rVV10, HSE06 and DD-RSH-CAM put it 41%, 34% and 35% of the way up their gaps, and differ by 7% of the gap. These results aren't independent: the hybrids start from r²SCAN+rVV10's structures and spins, or from each other's, and try no other charge, and r²SCAN+rVV10 takes HSE06's band edges.", "formation_energy_from_the_elements_in_mid_gap": {"about": "The guest comes from its element at 0 K, and any atom that it replaces returns to its own, so no compound limits their chemical potentials. The Fermi level is in the middle of HSE06's gap, and each method has its own lowest charge there. The elements have r²SCAN's structures and magnetic orders in each method, but for weak moments and moves worth under 0.05 eV, and any change that r²SCAN found in a larger supercell is added in each. Unless it's noted otherwise, the r²SCAN and rev-vdW-DF2 values are VASP's, shifted by our DFT code's difference from it on single points in r²SCAN. The HSE06 value comes from the same code and supercells as its levels, with no dispersion forces. The rev-vdW-DF2 value comes from single points in VASP on r²SCAN's structures and spins, at each charge within 0.5 eV of the lowest in r²SCAN. HSE06's and rev-vdW-DF2's formation energies haven't been checked against measurements. HSE06's value rests on elemental Mo, and a hybrid is poorly suited to a metal with partly filled d bands.", "r²SCAN+rVV10": {"program": "VASP, shifted towards our DFT code", "charge": -1, "energy_eV": 6.79}, "HSE06": {"program": "our DFT code", "charge": -1, "energy_eV": 7.19, "by_charge_with_fermi_level_at_valence_band_top_eV": {"0": 7.4, "−1": 7.86, "−2": 8.77}}, "rev-vdW-DF2": {"program": "VASP, shifted towards our DFT code", "charge": -1, "energy_eV": 6.53}, "agreement": {"on_the_sign": "they agree", "spread_eV": 0.66, "spread_as_percent_of_the_mean_size": 10}}, "explaining_quantities": {"about": "These are for the first supercell, and the charges that came out stable, except those whose energy is only an estimate. Each functional relaxes from the last one's structure, and stops once it's predicted to gain under 8 meV more (16 in r²SCAN, after its first step), so distances may be a few hundredths of an Å off its own minimum, or still the last one's. One k-point can split bonds that should be equal, by as much as 6% for a soft centre in a narrow gap, and so a splitting of that size doesn't show a real distortion. A guest's move off its site may be false too. Orbitals are Kohn–Sham ones at the supercell's one k-point, which misses the band edges, and count from that functional's own valence-band top with no correction for the cell's charge, so they aren't transition levels. The nearest atoms needn't all be bonded.", "host_band_edges_on_r²SCAN+rVV10's_structure_with_the_mean_potentials_aligned": {"r²SCAN+rVV10": {"valence_band_top_eV": 0.0, "conduction_band_bottom_eV": 1.02}, "HSE06": {"valence_band_top_eV": -0.29, "conduction_band_bottom_eV": 1.19}}, "host_static_permittivity_in_r²SCAN_principal_values": [5.8, 14.8, 14.8], "r²SCAN+rVV10": {"moments_and_shares": "within VASP's atomic spheres", "nearest_atoms_of_the_replaced_atom_Å": {"S": [2.4, 2.4, 2.4, 2.4, 2.4, 2.41]}, "by_charge": {"+1": {"no_atom_moved_in_this_functional": true, "nearest_atoms_Å": {"S": [2.42, 2.5, 2.52, 2.55, 2.6, 2.82], "Mo": [3.01]}, "guest_off_its_site_Å": 0.26, "largest_move_of_a_host_atom_Å": 0.31, "the_cell's_moment_μB": 2, "moment_on_the_guest_μB": 0.19, "highest_filled_orbital": {"eV": -0.37, "percent_on_the_guest": 1}, "lowest_empty_orbital": {"eV": -0.15, "percent_on_the_guest": 8}}, "0": {"no_atom_moved_in_this_functional": true, "nearest_atoms_Å": {"S": [2.48, 2.49, 2.51, 2.53, 2.69, 2.75], "Mo": [3.03, 3.07]}, "guest_off_its_site_Å": 0.2, "largest_move_of_a_host_atom_Å": 0.2, "the_cell's_moment_μB": 3, "moment_on_the_guest_μB": 0.27, "highest_filled_orbital": {"eV": -0.11, "percent_on_the_guest": 8}, "lowest_empty_orbital": {"eV": 0.25, "percent_on_the_guest": 6}}, "-1": {"no_atom_moved_in_this_functional": true, "nearest_atoms_Å": {"S": [2.46, 2.47, 2.5, 2.51, 2.72, 2.75], "Mo": [2.98, 2.99]}, "guest_off_its_site_Å": 0.29, "largest_move_of_a_host_atom_Å": 0.27, "the_cell's_moment_μB": 2, "moment_on_the_guest_μB": 0.24, "highest_filled_orbital": {"eV": 0.35, "percent_on_the_guest": 9}, "lowest_empty_orbital": {"eV": 0.68, "percent_on_the_guest": 6}}, "-2": {"no_atom_moved_in_this_functional": true, "nearest_atoms_Å": {"S": [2.5, 2.55, 2.56, 2.61, 2.61, 2.74], "Mo": [2.94, 3.03]}, "guest_off_its_site_Å": 0.28, "largest_move_of_a_host_atom_Å": 0.31, "the_cell's_moment_μB": 1, "moment_on_the_guest_μB": 0.07, "highest_filled_orbital": {"eV": 0.72, "percent_on_the_guest": 9}, "lowest_empty_orbital": {"eV": 1.02, "percent_on_the_guest": 7}}}}, "HSE06": {"moments_and_shares": "Hirshfeld's and Voronoi's, in our DFT code", "nearest_atoms_of_the_replaced_atom_Å": {"S": [2.39, 2.39, 2.39, 2.39, 2.39, 2.39]}, "by_charge": {"0": {"nearest_atoms_Å": {"S": [2.47, 2.48, 2.51, 2.52, 2.68, 2.73], "Mo": [3.04, 3.08]}, "guest_off_its_site_Å": 0.19, "largest_move_of_a_host_atom_Å": 0.21, "the_cell's_moment_μB": 3, "moment_on_the_guest_μB": 0.31, "highest_filled_orbital": {"eV": -0.21, "percent_on_the_guest": 6}, "lowest_empty_orbital": {"eV": 0.6, "percent_on_the_guest": 5}}, "-1": {"nearest_atoms_Å": {"S": [2.46, 2.46, 2.49, 2.49, 2.72, 2.75], "Mo": [2.99, 3.0]}, "guest_off_its_site_Å": 0.29, "largest_move_of_a_host_atom_Å": 0.26, "the_cell's_moment_μB": 2, "moment_on_the_guest_μB": 0.28, "highest_filled_orbital": {"eV": 0.28, "percent_on_the_guest": 7}, "lowest_empty_orbital": {"eV": 1.16, "percent_on_the_guest": 4}}, "-2": {"nearest_atoms_Å": {"S": [2.49, 2.55, 2.55, 2.6, 2.61, 2.75], "Mo": [2.94, 3.03]}, "guest_off_its_site_Å": 0.28, "largest_move_of_a_host_atom_Å": 0.32, "the_cell's_moment_μB": 1, "moment_on_the_guest_μB": 0.07, "highest_filled_orbital": {"eV": 0.72, "percent_on_the_guest": 7}, "lowest_empty_orbital": {"eV": 1.54, "percent_on_the_guest": 5}}}}, "DD-RSH-CAM": {"moments_and_shares": "Hirshfeld's and Voronoi's, in our DFT code", "nearest_atoms_of_the_replaced_atom_Å": {"S": [2.39, 2.39, 2.39, 2.39, 2.39, 2.39]}, "by_charge": {"0": {"nearest_atoms_Å": {"S": [2.47, 2.48, 2.51, 2.53, 2.68, 2.74], "Mo": [3.04, 3.08]}, "guest_off_its_site_Å": 0.19, "largest_move_of_a_host_atom_Å": 0.21, "the_cell's_moment_μB": 3, "moment_on_the_guest_μB": 0.29, "highest_filled_orbital": {"eV": -0.22, "percent_on_the_guest": 5}, "lowest_empty_orbital": {"eV": 0.62, "percent_on_the_guest": 4}}, "-1": {"nearest_atoms_Å": {"S": [2.46, 2.47, 2.49, 2.5, 2.73, 2.75], "Mo": [3.0, 3.01]}, "guest_off_its_site_Å": 0.28, "largest_move_of_a_host_atom_Å": 0.27, "the_cell's_moment_μB": 2, "moment_on_the_guest_μB": 0.26, "highest_filled_orbital": {"eV": 0.25, "percent_on_the_guest": 6}, "lowest_empty_orbital": {"eV": 1.16, "percent_on_the_guest": 4}}, "-2": {"nearest_atoms_Å": {"S": [2.5, 2.55, 2.56, 2.6, 2.62, 2.74], "Mo": [2.94, 3.03]}, "guest_off_its_site_Å": 0.27, "largest_move_of_a_host_atom_Å": 0.32, "the_cell's_moment_μB": 1, "moment_on_the_guest_μB": 0.07, "highest_filled_orbital": {"eV": 0.67, "percent_on_the_guest": 6}, "lowest_empty_orbital": {"eV": 1.51, "percent_on_the_guest": 5}}}}}, "structure": {"host": {"relaxed_in": "r²SCAN+rVV10", "relaxed_by": "our DFT code", "cell": {"a": 3.173, "c": 12.436}, "sites": [["Mo", "2c", "1/3", "2/3", 0.25], ["S", "4f", "1/3", "2/3", 0.6249]], "starting_structure": "a measured one from the Crystallography Open Database"}, "defect_in_r²SCAN+rVV10": {"supercell_vectors_Å": [[9.52, 0.0, 0.0], [4.76, 8.244, 0.0], [0.0, 0.0, 12.436]], "the_16_nearest_atoms_from_the_guest_by_charge_Å": {"+1": [["S", -1.77, -0.73, -1.48], ["S", 1.75, -0.84, -1.57], ["S", 1.67, -0.8, 1.72], ["S", -1.75, -0.71, 1.71], ["S", -0.1, 2.17, -1.44], ["S", -0.1, 2.22, 1.74], ["Mo", 1.58, -2.55, 0.11], ["Mo", -1.7, -2.52, 0.1], ["Mo", 3.12, 0.19, 0.1], ["Mo", -3.29, 0.25, 0.14], ["Mo", 1.46, 3.0, 0.14], ["Mo", -1.69, 3.02, 0.15], ["S", -0.07, -3.42, -1.43], ["S", -0.08, -3.41, 1.66], ["S", 3.07, 2.06, -1.42], ["S", 3.07, 2.05, 1.66]], "0": [["S", -1.72, -0.79, -1.6], ["S", -1.7, -0.78, 1.64], ["S", 1.77, -0.81, -1.59], ["S", 1.75, -0.8, 1.63], ["S", 0.01, 2.19, -1.56], ["S", 0.01, 2.2, 1.64], ["Mo", -1.6, -2.57, 0.03], ["Mo", 1.66, -2.58, 0.03], ["Mo", -3.19, 0.19, 0.03], ["Mo", 3.22, 0.18, 0.03], ["Mo", 1.59, 2.98, 0.04], ["Mo", -1.56, 3.01, 0.04], ["S", 0.02, -3.46, -1.52], ["S", 0.02, -3.45, 1.57], ["S", -3.14, 2.03, -1.51], ["S", -3.14, 2.03, 1.58]], "-1": [["S", -1.45, -1.21, 1.58], ["S", -1.44, -1.21, -1.6], ["S", 0.22, 1.87, -1.63], ["S", 0.22, 1.89, 1.63], ["S", 1.89, -1.19, 1.56], ["S", 1.89, -1.19, -1.6], ["Mo", -1.35, 2.65, -0.01], ["Mo", -2.98, -0.23, -0.01], ["Mo", 1.8, 2.63, -0.01], ["Mo", -1.38, -3.02, -0.01], ["Mo", 3.4, -0.24, -0.02], ["Mo", 1.83, -3.0, -0.02], ["S", -2.93, 1.62, 1.53], ["S", -2.92, 1.62, -1.55], ["S", 3.37, 1.62, 1.52], ["S", 3.37, 1.62, -1.55]], "-2": [["S", -0.18, 1.91, 1.61], ["S", -0.18, 1.87, -1.73], ["S", 1.58, -1.27, 1.57], ["S", 1.55, -1.25, -1.68], ["S", -1.79, -1.18, 1.49], ["S", -1.81, -1.19, -1.68], ["Mo", 1.38, 2.59, -0.07], ["Mo", 3.01, -0.27, -0.07], ["Mo", -1.74, 2.63, -0.08], ["Mo", -3.34, -0.24, -0.09], ["Mo", 1.47, -3.03, -0.08], ["Mo", -1.75, -3.0, -0.09], ["S", 2.98, 1.6, 1.46], ["S", 2.98, 1.59, -1.6], ["S", -3.31, 1.6, 1.46], ["S", -3.31, 1.61, -1.62]]}}}, "notes": {"on all the methods": ["Charges from +1 to −5 were calculated, in a supercell of 54 atoms whose images lie 9.5 Å apart. There, at one mean-value k-point, away from Γ, VASP relaxed 89 defect structures with PBEsol, and then, with r²SCAN+rVV10, the best at each charge that the defect held. A relaxation stops, often at its first step in the second functional, once it is predicted to gain under 4 meV more in the first or 8 meV in the second (16 after its first step), and that gain is counted. One that runs out of steps may have up to 50 meV left. The size correction (after Kumagai and Oba) uses a static permittivity of 5.8 to 14.8 by axis. That correction takes the crystal as uniform, and served for the search's comparisons of sites, structures and spins in PBEsol and r²SCAN+rVV10, and for relaxation energies. For the formation energies and levels it was then replaced, in each functional and supercell, by a like correction for a Gaussian charge in a stack of dielectric slabs, one for each layer, with 0.7 Å of vacuum between them and the same overall permittivities. That includes a dipole across the nearest gap between layers, whose size was matched to the far atoms' potentials. None of the tests against measurements used the slabs. Of the structures in PBEsol, 48 began from random distortions, at charges of +1, 0, −1, −2, −3 and −4. Where PBEsol left other forms near the best there, the lowest few were relaxed in r²SCAN+rVV10 too. That stage found no clearly lower state that is counted. Since the first supercell's size can decide between close structures, one more of them, at a charge of +1, was relaxed in r²SCAN+rVV10 in a larger one too. No clearly lower state came of that.", "Only the nearest neighbours are listed, so longer bonds may be left out.", "Every value leaves out spin–orbit coupling, which in r²SCAN+rVV10 hardly changes the host's gap.", "The host was relaxed with its symmetry kept. On a coarser k-mesh that both codes took, VASP's gap with the supercell's PAW files differs from our DFT code's in HSE06 by +0.013 eV (+0.9%), and in DD-RSH-CAM by +0.011 eV (+0.7%).", "DD-RSH-CAM's share of exact exchange comes from the electronic permittivity in r²SCAN, and wasn't made self-consistent. Fitted to the screening in the random-phase approximation on r²SCAN's bands, its inverse range is 1.39 Å⁻¹.", "The search can still miss a lower structure. In 91 settled defects of a random sample, twelve further random starting structures at each charge that they held lowered the least energy at some Fermi level by over 0.1 eV in 11, in r²SCAN's first supercell. The median of those falls was 0.4 eV (17% of the gap), and the largest 1.9 eV. Counting unstable charges too, 27 of 424 states fell by over 0.1 eV. This record's values include no such further random structures.", "To scale any error here, 0.1 eV is 6.8% of this crystal's gap in HSE06. The tests and other runs of ours that the methods' notes cite mostly used earlier builds of the programs."], "on r²SCAN+rVV10": ["At a charge of −5, HSE06's search found another spin lower, by up to 0.32 eV. That may not have been run or counted in r²SCAN, so its energy there may be too high, and a level wrong or missing.", "Aligned by the mean electrostatic potential, HSE06's valence-band top lies 0.29 eV below r²SCAN+rVV10's, and its conduction-band bottom 0.17 eV above r²SCAN+rVV10's, whose gap is 1.02 eV with the supercell's settings. Unless it is said below, a deep level stays put while those edges move, so its depth changes by that edge's shift.", "With r²SCAN+rVV10, VASP also relaxed the states that are stable or nearly so in a larger supercell, of 114 atoms whose images lie 13.8 Å apart, and corrected them likewise. That changed their energies by +0.09 eV at +1, +0.03 eV at 0, −0.03 eV at −1, −0.17 eV at −2, −0.28 eV at −3 and −0.51 eV at −4. In that cell they and the perfect crystal were last relaxed with four k-points in place of one, which by itself changed their energies by up to 0.03 eV, except that a state with a trapped or a widely spread carrier kept one, and takes that change from a state without it. The results include those changes, while the structures and the relaxation that follows a capture are the first cell's. Any other charge takes the change of the nearest one that was repeated. Counting from the valence-band top, the first cell alone gave (+1/0) at 0.16 eV; (0/−1) at 0.67 eV; (−1/−2) at 1.18 eV. A still larger cell might move (−1/−2) by up to as much again, either way.", "At a charge of −2, with one unpaired electron and 44% of the atoms' spin on two Mo, it has 6 S at 2.50 to 2.74 Å and 2 Mo at 2.94 to 3.03 Å, where Mo had 6 S at 2.40 Å and 1 Mo at 3.17 Å, and lies 0.3 Å off the site. At a charge of −1, with two unpaired electrons and 72% of the atoms' spin on four Mo, one Ag and two S, it has 6 S at 2.46 to 2.75 Å and 2 Mo at 2.98 Å, where Mo had 6 S at 2.40 Å and 2 Mo at 3.17 Å, and lies 0.3 Å off the site. At a charge of 0, with three unpaired electrons, it has 6 S at 2.48 to 2.75 Å, where Mo had 6 S at 2.40 Å. At a charge of +1, with two unpaired electrons and 68% of the atoms' spin on two Mo, two S and one Ag, it has 6 S at 2.42 to 2.82 Å, where Mo had 6 S at 2.40 Å, and lies 0.3 Å off the site.", "At a charge of 0 the defect can capture an electron from the conduction-band bottom, which frees 0.87 eV. The atoms then move, by 1.7 amu^½ Å in mass-weighted distance, and give 0.03 eV to phonons, so the emission peaks at 0.84 eV. They relax too little within the cell for the phonons' energy to be told from noise, but by a classical estimate the band is 0.10 eV wide at half its height at 300 K. As it came, that energy is 36 meV, for a Huang–Rhys factor of 0.9, which is only for information. The two states' parabolas cross 5.2 eV up, which is the classical barrier to capture without light. Any error in HSE06's gap passes into these energies. This isn't the light of a transition within Ag's own d or f shells, which wasn't calculated. With so little relaxation the barrier can't be told from noise either. In our tests of an earlier version of this method in GaN, emission peaks were 0.15 to 0.9 eV too low, or 4 to 26% of its gap. This capture's relaxation rests on one k-point in the first supercell, and has no usable check on more. ", "Each layer's mean position in its plane was held, since in a supercell one defect can make whole layers slide, as it couldn't in a large crystal. Where Ag has a partly filled d or f shell, its levels are less sure, since r²SCAN misplaces such a shell. The spin isn't settled, since in the first supercell, with no unpaired electrons the charge of +1 lies only about 0.11 eV higher than with two; and with one unpaired electron the charge of 0 lies only about 0.04 eV higher than with three; and with no unpaired electrons the charge of −1 lies only about 0.01 eV higher than with two; and with three unpaired electrons the charge of −2 lies only about 0.03 eV higher than with one.", "With the Fermi level at the valence-band top, the formation energy is 11.90 eV at a charge of −5. By these runs that charge is never stable, and in a larger cell the defect may not keep it.", "At a charge of −4, where it isn't stable, the last carriers may be the band's own, which only so small a cell holds near the defect. The size correction reaches 2.1 eV in the first supercell, so the energy at a charge of −4 is less sure. The level (+1/0) lies inside r²SCAN's own valence band, and would leave the gap if it moved with that edge to HSE06's. The level (+1/0) lies so near the valence-band top that the charge +1 may not be stable.", "The chemical potentials rest on energies at 0 K in r²SCAN+rVV10, by our DFT code, of the elements, the host and any competing phases, each relaxed within its symmetry and searched for lower magnetic states in small cells. Those phases were picked from lists of known and predicted crystals by earlier calculations and learned potentials' estimates, so one may have been missed. Unmeasured cells that seem to be only the host with a little of the guest weren't counted.", "The formation energy depends only on the difference between the two chemical potentials, and other pairs may give the same.", "The potentials depend on a compound of which our lists have no measured structure. If it isn't really so stable, the defect would usually cost less."], "on HSE06": ["Our DFT code then relaxed the perfect cell and 13 of the defect's structures in HSE06, on the same lattice but without dispersion forces. The perfect cell's atoms moved by up to 0.02 Å, which gained 0.14 eV, and the defect's structures were given the same moves beforehand. The valence-band top and the gap of 1.35 eV are HSE06's by our DFT code for the crystal's own cell, whose atoms were relaxed likewise, but on a k-mesh and with its symmetry kept. That narrowed the gap by 0.13 eV.", "At each structure's end our DFT code searched for a lower electronic state, with the net spin free. The atoms were held in that search, so it can miss a state that is lower only once they have moved. At a charge of −5 the state that counts is that search's, with two unpaired electrons, and lies 0.32 eV below the state with no net spin from which the search began, which is part of its gain on relaxing.", "With r²SCAN+rVV10, VASP also relaxed the states that are stable or nearly so in a larger supercell, of 114 atoms whose images lie 13.8 Å apart, and corrected them likewise. That changed their energies by +0.09 eV at +1, +0.03 eV at 0, −0.03 eV at −1, −0.17 eV at −2, −0.28 eV at −3 and −0.51 eV at −4. In that cell they and the perfect crystal were last relaxed with four k-points in place of one, which by itself changed their energies by up to 0.03 eV, except that a state with a trapped or a widely spread carrier kept one, and takes that change from a state without it. HSE06 wasn't run in that cell, and its energies at those charges are given the same changes. A still larger cell might move a level by up to as much again, either way. Any other charge takes the change of the nearest one that was repeated.", "As the Fermi level rises through the gap, the defect's charge goes from 0 to −1, then −2. (0/−1) lies 0.46 eV above the valence-band top and 0.89 eV below the conduction-band bottom. (−1/−2) lies 0.91 eV above the valence-band top and 0.44 eV below the conduction-band bottom. No positive state was found to be stable in the gap (though the crossing (+1/0) lies only 0.04 eV inside the valence band).", "Counting from the valence-band top, the study from r²SCAN+rVV10's energies, in HSE06's gap of 1.48 eV on r²SCAN's structure, has (+1/0) at 0.10 eV; (0/−1) at 0.61 eV; (−1/−2) at 1.04 eV.", "At a charge of −2, with one unpaired electron and 58% of the atoms' spin on three Mo, it has 6 S at 2.49 to 2.75 Å and 2 Mo at 2.94 to 3.03 Å, where Mo had 6 S at 2.39 Å and 1 Mo at 3.17 Å, and lies 0.3 Å off the site. At a charge of −1, with two unpaired electrons, it has 6 S at 2.46 to 2.75 Å and 1 Mo at 2.99 Å, where Mo had 6 S at 2.39 Å and 1 Mo at 3.17 Å, and lies 0.3 Å off the site. At a charge of 0, with three unpaired electrons, it has 6 S at 2.47 to 2.73 Å, where Mo had 6 S at 2.39 Å.", "The defect's own relaxation in HSE06 gained 0.02 eV at +1, 0.01 eV at 0, 0.02 eV at −1, 0.02 eV at −2, 0.01 eV at −3, 0.10 eV at −4 and 0.48 eV at −5.", "At a charge of 0 the defect can capture an electron from the conduction-band bottom, which frees 0.89 eV. The atoms then move, by 1.4 amu^½ Å in mass-weighted distance, and give 0.02 eV to phonons, so the emission peaks at 0.86 eV. They relax too little within the cell for the phonons' energy to be told from noise, but by a classical estimate the band is 0.08 eV wide at half its height at 300 K. As it came, that energy is 41 meV, for a Huang–Rhys factor of 0.5, which is only for information. The two states' parabolas cross 9.0 eV up, which is the classical barrier to capture without light. Any error in HSE06's gap passes into these energies. This isn't the light of a transition within Ag's own d or f shells, which wasn't calculated. With so little relaxation the barrier can't be told from noise either. This hybrid's light, as it's calculated here, wasn't checked against measurement. This capture's relaxation rests on one k-point in the first supercell, and has no usable check on more. ", "Each layer's mean position in its plane was held, since in a supercell one defect can make whole layers slide, as it couldn't in a large crystal. Where Ag has a partly filled d or f shell, its levels are less sure, since its starting structures and spins come from semilocal functionals, and a hybrid too can misplace such a shell."], "on DD-RSH-CAM": ["Our DFT code then relaxed the perfect cell and 14 of the defect's structures in DD-RSH-CAM, on the same lattice but without dispersion forces. The perfect cell's atoms moved by up to 0.02 Å, which gained 0.14 eV, and the defect's structures were given the same moves beforehand. The valence-band top and the gap of 1.38 eV are DD-RSH-CAM's by our DFT code for the crystal's own cell, whose atoms were relaxed likewise, but on a k-mesh and with its symmetry kept. That narrowed the gap by 0.11 eV. DD-RSH-CAM's share of exact exchange falls from 100% at short range to 8% at long range, which is the inverse of the crystal's electronic permittivity, and is half way between at 0.3 Å. Where a band edge is made of d levels whose shell isn't full, DD-RSH-CAM's gap can be far too wide: by 1 to 3 eV in the monoxides from MnO to NiO (Liu et al., 2020, J. Phys.: Condens. Matter 32, 015502). In our tests it is 0.7 eV too wide in TiO₂, whose shell is empty, and in LiCoO₂, whose cobalt has no moment, it is 6.5 eV where HSE06 gives 4.2.", "At each structure's end our DFT code searched for a lower electronic state, with the net spin free. The atoms were held in that search, so it can miss a state that is lower only once they have moved. At a charge of −5 the state that counts is that search's, with two unpaired electrons, and lies 0.23 eV below the state with no net spin from which the search began, which is part of its gain on relaxing.", "At a charge of −4 the defect was also relaxed from the structure and spin that it has in HSE06, which gave no clearly lower state that it holds tightly.", "With r²SCAN+rVV10, VASP also relaxed the states that are stable or nearly so in a larger supercell, of 114 atoms whose images lie 13.8 Å apart, and corrected them likewise. That changed their energies by +0.09 eV at +1, +0.03 eV at 0, −0.03 eV at −1, −0.17 eV at −2, −0.28 eV at −3 and −0.51 eV at −4. In that cell they and the perfect crystal were last relaxed with four k-points in place of one, which by itself changed their energies by up to 0.03 eV, except that a state with a trapped or a widely spread carrier kept one, and takes that change from a state without it. DD-RSH-CAM wasn't run in that cell, and its energies at those charges are given the same changes. A still larger cell might move a level by up to as much again, either way. Any other charge takes the change of the nearest one that was repeated.", "As the Fermi level rises through the gap, the defect's charge goes from 0 to −1, then −2. (0/−1) lies 0.48 eV above the valence-band top and 0.89 eV below the conduction-band bottom. (−1/−2) lies 0.89 eV above the valence-band top and 0.49 eV below the conduction-band bottom. No positive state was found to be stable in the gap (though the crossing (+1/0) lies only 0.04 eV inside the valence band).", "Counting from the valence-band top, the study from r²SCAN+rVV10's energies, in HSE06's gap of 1.5 eV, has (+1/0) at 0.10 eV; (0/−1) at 0.61 eV; (−1/−2) at 1.04 eV. That puts (+1/0) 1.38 eV, (0/−1) 0.87 eV and (−1/−2) 0.44 eV below HSE06's conduction-band bottom.", "At a charge of −2, with one unpaired electron and 59% of the atoms' spin on three Mo, it has 6 S at 2.50 to 2.74 Å and 2 Mo at 2.94 to 3.03 Å, where Mo had 6 S at 2.39 Å and 1 Mo at 3.17 Å, and lies 0.3 Å off the site. At a charge of −1, with two unpaired electrons, it has 6 S at 2.46 to 2.75 Å and 1 Mo at 3.00 Å, where Mo had 6 S at 2.39 Å and 1 Mo at 3.17 Å, and lies 0.3 Å off the site. At a charge of 0, with three unpaired electrons, it has 6 S at 2.47 to 2.74 Å, where Mo had 6 S at 2.39 Å.", "The defect's own relaxation in DD-RSH-CAM gained 0.02 eV at +1, 0.02 eV at 0, 0.03 eV at −1, 0.02 eV at −2, 0.02 eV at −3, 0.16 eV at −4 and 0.35 eV at −5.", "At a charge of −2 the defect can capture a hole from the valence-band top, which frees 0.89 eV. Its luminescence isn't settled, since too much of its relaxation depends on how the final state lies in the supercell. The atoms then move, by 1.7 amu^½ Å in mass-weighted distance. Any error in DD-RSH-CAM's gap passes into these energies. The two charges' structures weren't found in matching places and orientations, and copies that are alike in the crystal can differ in energy in this supercell at its one k-point. So the final state was relaxed again from its copy nearest the initial structure, and ended 0.13 eV higher.", "Each layer's mean position in its plane was held, since in a supercell one defect can make whole layers slide, as it couldn't in a large crystal. Where Ag has a partly filled d or f shell, its levels are less sure, since its starting structures and spins come from semilocal functionals, and a hybrid too can misplace such a shell."]}, "run_times": ["HSE06 single point, with a search for lower states, in our DFT code (54 atoms): 173 s on 8 vCPUs (AMD EPYC).", "HSE06 relaxation, with a search for lower states, in our DFT code, 2 runs (54 atoms): 100 to 1,196 s each on 8 vCPUs (AMD EPYC, Intel Xeon).", "HSE06 band edges of the host in our DFT code, 2 runs (6 atoms): 11 to 12 s each on 16 vCPUs (AMD EPYC, Intel Xeon).", "HSE06 relaxation of the host's own cell in our DFT code (6 atoms): 13 s on 8 vCPUs (AMD EPYC).", "HSE06 relaxation, with a search for lower states, in our DFT code, 14 runs (54 atoms): 12 to 50 s each on one H200.", "DD-RSH-CAM single point, with a search for lower states, in our DFT code (54 atoms): 247 s on 8 vCPUs (AMD EPYC).", "DD-RSH-CAM relaxation, with a search for lower states, in our DFT code (54 atoms): 138 s on 8 vCPUs (AMD EPYC).", "DD-RSH-CAM band edges of the host in our DFT code, 2 runs (6 atoms): 12 to 15 s each on 16 vCPUs (AMD EPYC, Intel Xeon).", "DD-RSH-CAM relaxation of the host's own cell in our DFT code (6 atoms): 11 s on 8 vCPUs (AMD EPYC).", "DD-RSH-CAM relaxation, with a search for lower states, in our DFT code, 13 runs (54 atoms): 28 to 67 s each on one H200.", "HSE06 single point, with a search for lower states, in our DFT code (54 atoms): 15 s on one H200.", "DD-RSH-CAM relaxation, with a search for lower states, in our DFT code, 2 runs (54 atoms): 48 to 66 s each on one H100.", "DD-RSH-CAM single point, with a search for lower states, in our DFT code (54 atoms): 50 s on one H100.", "HSE06 single point of a reference in our DFT code, 2 runs (1 atoms): 9 to 11 s each on 8 vCPUs (AMD EPYC).", "r²SCAN+rVV10 single point, with a search for lower states, in our DFT code, 5 runs (54 atoms): 63 to 198 s each on 8 vCPUs (AMD EPYC).", "r²SCAN+rVV10 single point of a reference in our DFT code, 2 runs (1 atoms): 4 s each on 8 vCPUs (AMD EPYC)."]}